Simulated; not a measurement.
{"formula": "CrGa2Sb2", "space_group": "Ibam", "property": "magnetic ground state among collinear orders", "method": {"name": "r²SCAN", "program": "dft", "known_error": "On metals of V to Ni other than oxides and halides in our tests, it told rightly whether a magnet has a net moment or is an antiferromagnet in 82 of 96, made strong magnets' net moments 14% too large on average, and gave moments to 13 of 22 that have no magnetic order. Its competing phases and elements may have used one too. Put on one zero, their energies agreed within 0.13 meV per atom in nine of ten, but about one magnetic run in fifty ended in another state."}, "notes": ["The moments are spins alone, and a site's is that within a sphere whose radius is about 0.4 of its atom's shortest bond.", "The values with spin–orbit coupling rest on a further run, with no atom moved and the spins started along c. All the others leave it out.", "r²SCAN puts the magnetic metals Cr, Fe and Co too low in energy beside many of their compounds, so one that has been made can seem unstable, most of all where that element is among its competing phases.", "r²SCAN can give a metal moments that are too large, or that the real one lacks, and can choose the wrong order."], "caution": "Some of these results are doubtful; see the notes after them.", "structure": {"cell": {"a": 5.974, "b": 11.808, "c": 5.889}, "sites": [["Cr", "4a", 0, 0, 0.25], ["Ga", "8j", 0.2303, 0.371, 0], ["Sb", "8j", 0.2262, 0.6381, 0]], "relaxed_in": "r²SCAN", "starting_structure": "a calculated one from the Open Quantum Materials Database"}, "values": {"magnetic_order": "antiferromagnetic", "kind_of_order_is_decided_in_this_method": true, "net_moment_μB_per_formula_unit": 0.0, "site_moments_μB": {"Cr": [2.38, -2.38], "Ga": [0.03, -0.03], "Sb": [0.06, -0.06]}, "with_spin_orbit": {"sizes_of_spin_moments_μB": {"Cr": 2.38}}, "without_it_on_the_same_k_points": {"sizes_of_spin_moments_μB": {"Cr": 2.38}}, "list_of_orders": [{"order": "the ground state's order (spins opposed in none of the Cr–Cr pairs at 2.94 Å, none at 5.98 Å and all at 6.60 Å)", "energy_meV_per_magnetic_atom": -13.8}, {"order": "parallel spins", "energy_meV_per_magnetic_atom": 0}, {"order": "spins opposed in none of the Cr–Cr pairs at 2.94 Å, all at 5.98 Å and half at 6.60 Å", "energy_meV_per_magnetic_atom": 10.0}, {"order": "spins opposed in half of the Cr–Cr pairs at 2.94 Å, none at 5.98 Å and half at 6.60 Å", "energy_meV_per_magnetic_atom": 11.1}, {"order": "spins opposed in all of the Cr–Cr pairs at 2.94 Å, none at 5.98 Å and none at 6.60 Å", "energy_meV_per_magnetic_atom": 196}]}, "ground_state": {"method": "r²SCAN", "program": "dft", "energy_above_hull_meV_per_atom": 117}, "notes_on_the_results": {"notes": ["By their coarse meshes of k-points, the list's energies can be several meV off.", "Spins are parallel out to 5.97 Å, and opposed in all of the Cr–Cr pairs at 6.62 Å and in none at 6.66 Å. The spins form alternating (010) layers, 5.9 Å apart.", "This is the lowest state found from nine collinear starts. The list's distances and energies, per Cr, are from rougher runs with fewer k-points, on the structure relaxed from parallel spins. With the two compared states relaxed and with the full k-points, this state lies 16.4 meV per Cr below parallel spins. The list leaves out further states, from +23 up.", "By our own fit to the orders' energies, the couplings compete. So a non-collinear order, which this search leaves out, may be lower."]}}